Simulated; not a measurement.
{"formula": "AgBrF", "space_group": "C2/c", "property": "band gap", "method": {"name": "HSE06, without phonons or spin–orbit coupling", "program": "dft", "known_error": "In our tests HSE06 closed several narrow gaps, of up to 0.3 eV, and an optical one of 0.75 eV. A zero can also be false where the real crystal has a lower symmetry."}, "notes": ["The calculation keeps the crystal's symmetry, so it could miss a gap that needs orbitals or charges to order, or atoms to pair."], "caution": "The crystal's structure or ground state is in some doubt; see the notes after the results.", "structure": {"cell": {"a": 5.938, "b": 5.803, "c": 7.767, "beta": 100}, "sites": [["Ag", "4c", 0.25, 0.25, 0], ["Br", "4e", 0, 0.5251, 0.25], ["F", "4a", 0, 0, 0]], "relaxed_in": "r²SCAN", "starting_structure": "a calculated one from the Alexandria database"}, "values": {"band_gap_eV": 0.0}, "ground_state": {"method": "r²SCAN", "program": "dft", "energy_above_hull_meV_per_atom": 20, "band_gap_eV": 0.0, "magnetic_order": "none"}, "notes_on_the_results": {"notes": ["The remaining notes are on the crystal's structure and ground state.", "By the formula's charges, there are holes on its Ag or its anions, which r²SCAN may spread too far. So the real crystal may have moments or a gap, as most other salts with such holes do in our calculations."]}, "run_times": {"this_property": ["HSE06 single point with band energies (6 atoms, 128 k-points, bands at 4 k-points): 40 s on 16 vCPUs (Intel Xeon).", "HSE06 single point (6 atoms, 128 k-points): 7 s on 16 vCPUs (AMD EPYC).", "Together these used 13 vCPU-minutes."]}}